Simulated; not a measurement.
{"formula": "Ca2IrGa7", "space_group": "P-4m2", "property": "orbital make-up of the electronic states", "method": {"name": "r²SCAN, with Löwdin's projections of the states", "program": "our DFT code", "known_error": "In our tests on 61 crystals, our DFT code and VASP agreed within 0.05 eV on a centre and 1 point on a share nine times in ten, but another choice of orbitals often changes a share by 10 to 60% of itself, and typically moves a centre by 0.1 eV, or by 0.3 for an early metal's d and 0.7 for a metal's p."}, "notes": ["Our DFT code projects the states on free atoms' orbitals, made orthogonal by Löwdin's method, and our own script averages over energy, so counts and shares are approximate.", "A shell's centre is the mean energy of the middle 80% of its filled states, over all its element's atoms, and its marks are the means around their 10% and 90% points. Its count includes its share of the bonds, so a formally empty shell has one too.", "Energies are from the Fermi level, and states are counted down to −12 eV, or −17 for Ga 4s and Ga 4p. A shell may have gaps between its marks, so its centre is a mean and needn't be a level. Weight in a distant band can pull a mark far out, and the centre too.", "Densities of states are of both spins, and are converged to about 5%, except beside narrow peaks and in dips. Those at the Fermi level are averaged over about 0.1 eV, so beside a steep edge they take in its tail.", "The rest of the states lies in shells that aren't named, such as most elements' outer s, or in no orbital, as between the atoms. Most metals' empty p shells aren't projected on, so their neighbours' counts and shares take in part of that weight.", "The empty d shell of Ca is projected on for the shares, and not for the counts.", "The d shell of Ca is wide enough to take in part of the neighbours' states, so its weight at the Fermi level can be too high.", "These states are calculated without spin–orbit coupling, which would split Ir 5d."], "structure": {"cell": {"a": 4.143, "c": 11}, "sites": [["Ca", "2g", 0, 0.5, 0.2406], ["Ir", "1a", 0, 0, 0], ["Ga", "1b", 0.5, 0.5, 0], ["Ga", "1c", 0.5, 0.5, 0.5], ["Ga", "1d", 0, 0, 0.5], ["Ga", "2g", 0, 0.5, 0.6411], ["Ga", "2g", 0, 0.5, 0.8676]], "relaxed_in": "r²SCAN", "starting_structure": "a calculated one from the Alexandria database"}, "values": {"filled_shells": {"Ir 5d": {"electrons_per_atom": 8.2, "centre_eV": -2.46, "lower_mark_eV": -4.4, "upper_mark_eV": -0.7}, "Ga 4s": {"electrons_per_atom": 1.1, "centre_eV": -7.0, "lower_mark_eV": -10.3, "upper_mark_eV": -2.3}, "Ga 4p": {"electrons_per_atom": 2.3, "centre_eV": -3.63, "lower_mark_eV": -8.4, "upper_mark_eV": -0.7}}, "states_at_the_fermi_level_per_eV_per_atom": 0.35, "mean_states_per_eV_per_atom_in_ranges_from_the_fermi_level": {"−1.5 to 0 eV": 0.41, "−0.3 to 0 eV": 0.38, "0 to 0.3 eV": 0.33, "0 to 1.5 eV": 0.3}, "shares_at_the_fermi_level_percent": {"Ga 4p": 48, "Ir 5d": 23, "Ca 3d": 15, "Ga 4s": 9, "the rest": 5}, "states_at_the_fermi_level_per_eV_per_atom_of_its_element": {"Ca 3d": 0.27, "Ir 5d": 0.8, "Ga 4s": 0.044, "Ga 4p": 0.24}}, "ground_state": {"method": "r²SCAN", "program": "our DFT code", "energy_above_hull_meV_per_atom": 94, "magnetic_order": "none"}, "notes_on_the_results": {"notes": ["Within 1.5 eV of the Fermi level the density of states, per eV and atom and averaged over about 0.1 eV, is highest (0.54) at −0.65 eV. Within 1.5 eV of the Fermi level it is lowest (0.20) at +0.45 eV."]}, "run_times": {"this_property": ["Our DFT code, r²SCAN single point with density of states, 2 runs (10 atoms, 324 k-points, 1,536-point k-mesh for the density of states): 20 to 42 s each on 16 vCPUs.", "Of these, the runs added for the analysis of the shells (methods run: r²SCAN) used 5.3 vCPU-minutes.", "Of these, the runs added for the analysis of the Fermi level (methods run: r²SCAN) used 11 vCPU-minutes.", "A calculation may also rest on runs that weren't added for it."]}}